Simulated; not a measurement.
{"formula": "LaIrPt", "space_group": "P-6m2", "property": "Mössbauer parameters", "of": {"nucleus": "193Ir"}, "method": {"name": "r²SCAN", "program": "dft", "known_error": "These runs use's own PAW data, which differ from the ground state's."}, "notes": ["Spin–orbit coupling is left out, which can move the gradients at and beside Ir and Pt. In our tests it moved some heavy elements' by next to nothing, and Bi's in Bi₂Se₃ by over half."], "structure": {"cell": {"a": 4.368, "c": 4.094}, "sites": [["La", "1a", 0, 0, 0], ["Ir", "1d", "1/3", "2/3", 0.5], ["Pt", "1f", "2/3", "1/3", 0.5]], "relaxed_in": "r²SCAN", "starting_structure": "a calculated one from the Alexandria database"}, "values": {"sites": {"Ir": {"isomer_shift_mm_per_s": 1.76, "quadrupole_splitting_mm_per_s": 1.36, "Vzz_1e21_V_per_m2": 8.85, "asymmetry": 0, "Vzz_axis": "along c"}}}, "ground_state": {"method": "r²SCAN", "program": "dft", "energy_above_hull_meV_per_atom": 79, "magnetic_order": "none"}, "notes_on_the_results": {"notes": ["The parameters are for atoms at rest. Velocities are for the γ ray of 73 keV. The splitting has the sign of eQVzz, for the ground level's tabulated quadrupole moment Q of +751 mb (Stone, IAEA, INDC(NDS)-0833, 2021).", "By Löwdin's projections in the DFT code, Ir's d orbitals hold 8.11 electrons, and dxy + dx²−y² − (dxz + dyz)/2 − dz² is −0.39, with z along the axis of Vzz. These counts move charge from anions to cations, so they compare only between sites with like neighbours, and to about 0.03 electron. A positive imbalance makes Vzz more positive, but uneven p orbitals, which aren't counted, often outweigh it.", "The isomer shift is against Ir metal, from the density at the nucleus by a straight line that is fitted to the measured shifts of 7 sites. So few sites make the known error itself unsure, and five of them are complex ions, which we calculated in salts of our own choice.", "The remaining notes are on the crystal's structure and ground state.", "Another structure of this formula, one from Alexandria in space group Imma, lies 62 meV per atom below the crystal."]}, "run_times": {"this_property": ["r²SCAN single point with electric field gradients (3 atoms, 18,252 k-points): 2.6 min on 4 vCPUs (Intel Xeon).", "r²SCAN single point with electric field gradients on a coarser k-mesh as a check (3 atoms, 7,220 k-points): 66 s on 4 vCPUs (Intel Xeon).", "r²SCAN single point (3 atoms, 3,600 k-points): 13 s on 4 vCPUs (AMD EPYC).", "Together these used 16 vCPU-minutes."]}}